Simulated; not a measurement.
{"formula": "InGeIrO6", "space_group": "P-31c", "property": "magnetic ground state among collinear orders", "method": {"name": "r²SCAN", "program": "The DFT code, and the DFT code for spin–orbit coupling, in r²SCAN's locally collinear form", "known_error": "On insulators without a U in our tests, it told rightly whether a magnet has a net moment or is an antiferromagnet in 124 of 135, missed measured ordered moments by 0.4 μB on average, and gave an order to 9 of 22 that really have none. Its competing phases and elements may have used one too. Put on one zero, their energies agreed within 0.13 meV per atom in nine of ten, but about one magnetic run in fifty ended in another state."}, "notes": ["The moments are spins alone, and a site's is that within a sphere whose radius is about 0.4 of its atom's shortest bond. That holds only a third to three quarters of a 4d or 5d ion's spin.", "The values with spin–orbit coupling rest on a further run, with no atom moved and the spins started along c. All the others leave it out.", "With spin–orbit coupling a gap in r²SCAN is usually too narrow, so it needn't be nearer the real one than the gap without.", "The magnetic orders were compared without spin–orbit coupling, which is strong on Ir, and can change which is lowest."], "caution": "Some of these results are doubtful; see the notes after them.", "values": {"magnetic_order": "antiferromagnetic", "kind_of_order_is_decided_in_this_method": true, "net_moment_μB_per_formula_unit": 0.0, "site_moments_μB": {"Ir": [0.76, -0.76], "O": [0.13, -0.13]}, "with_spin_orbit": {"sizes_of_spin_moments_μB": {"Ir": 0.67}}, "without_it_on_the_same_k_points": {"sizes_of_spin_moments_μB": {"Ir": 0.76}}, "list_of_orders": [{"order": "the ground state's order (spins opposed in none of the Ir–Ir pairs at 5.05 Å and all at 5.39 Å)", "energy_meV_per_magnetic_atom": -15.2}, {"order": "spins opposed in none of the Ir–Ir pairs at 5.05 Å and half at 5.39 Å", "energy_meV_per_magnetic_atom": -7.6}, {"order": "parallel spins", "energy_meV_per_magnetic_atom": 0}, {"order": "spins opposed in 2/3 of the Ir–Ir pairs at 5.05 Å and 2/3 at 5.39 Å", "energy_meV_per_magnetic_atom": 66}]}, "structure": {"cell": {"a": 5.054, "c": 9.058}, "sites": [["In", "2b", 0, 0, 0], ["Ge", "2c", "1/3", "2/3", 0.25], ["Ir", "2d", "2/3", "1/3", 0.25], ["O", "12i", 0.0095, 0.3615, 0.1367]], "relaxed_in": "r²SCAN", "starting_structure": "a calculated one from the Alexandria database"}, "ground_state": {"method": "r²SCAN", "program": "The DFT code, and the DFT code for spin–orbit coupling, in r²SCAN's locally collinear form", "energy_above_hull_meV_per_atom": 37}, "notes_on_the_results": {"notes": ["By their coarse meshes of k-points, the list's energies can be several meV off.", "Spins are parallel out to 5.05 Å, and opposed in all of the Ir–Ir pairs at 5.39 Å and in all at 7.39 Å. The spins form alternating (001) layers, 4.5 Å apart.", "This is the lowest state found from seven collinear starts. The list's distances and energies, per Ir, are from rougher runs with fewer k-points, on the structure relaxed from parallel spins. With the full k-points, and relaxed only where that promised a gain, this state lies 16.1 meV per Ir below parallel spins. Relaxing this order promised next to no gain, so its structure is the one to which the parallel start relaxed. The list leaves out further states, from +69 up.", "Without a U, the gap in r²SCAN of a compound with moments on an open d shell can be several times too narrow.", "By the formula's charges, its Ir has four 5d electrons, and in an octahedron spin–orbit coupling usually leaves such an ion with no moment (J = 0). So the real crystal may well have no moments on Ir, and no order of them. In our tests K₂OsBr₆ and Ba₂YIrO₆ kept their moments even with the coupling, though both are really non-magnetic (Warzanowski et al., doi:10.1103/PhysRevB.108.125120, 2023; and Hammerath et al., arXiv:1707.06027, 2017).", "The two runs' gaps are none with the coupling and 0.16 eV without it, where one under 0.05 eV counts as none.", "With spin–orbit coupling, Ir's spin density can point many ways within each atom, and r²SCAN has no unique form for that. The run with it takes the locally collinear form, which follows the spin's direction at each point. The gap and Ir's spin can depend strongly on that choice, and on the code. The projected form, which is the DFT code's default and takes only the spin along one axis, tends to give narrower gaps, and the multicollinear form wider ones. None is known to be the most accurate.", "The integral of the spin density's size, whatever its direction, is 1.74 μB per formula unit with the coupling and 1.98 without it."]}}